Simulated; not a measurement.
{"formula": "K2Ti4O9", "space_group": "C2/m", "property": "band gap", "method": {"name": "HSE06, without phonons or spin–orbit coupling, but for the values that name the coupling", "program": "dft"}, "notes": ["HSE06's band edges were sought on its k-mesh, at points where the ground state's bands lie at or near their edges, and where its own levels pointed to a narrower gap. So a place that symmetry doesn't fix is usually taken from those bands, and is only rough.", "Coordinates of k are in the reciprocal axes of the conventional cell."], "structure": {"cell": {"a": 18.35, "b": 3.772, "c": 12.035, "beta": 106.77}, "sites": [["K", "4i", 0.0227, 0, 0.329], ["K", "4i", 0.0834, 0, 0.0826], ["Ti", "4i", 0.2537, 0, 0.834], ["Ti", "4i", 0.2971, 0, 0.6042], ["Ti", "4i", 0.3395, 0, 0.3767], ["Ti", "4i", 0.3788, 0, 0.1389], ["O", "4i", 0.1499, 0, 0.8562], ["O", "4i", 0.1913, 0, 0.6407], ["O", "4i", 0.23, 0, 0.4215], ["O", "4i", 0.2681, 0, 0.2007], ["O", "4i", 0.3175, 0, 0.9734], ["O", "4i", 0.3384, 0, 0.7579], ["O", "4i", 0.3783, 0, 0.5395], ["O", "4i", 0.417, 0, 0.318], ["O", "4i", 0.4678, 0, 0.12]], "relaxed_in": "r²SCAN", "starting_structure": "a calculated one from the Materials Project"}, "values": {"band_gap_eV": 4.81, "gap_type": "indirect", "valence_top_at": "near k = (1, 0.46, 0)", "conduction_bottom_at": "zone-boundary point k = (1, 0, 0)", "least_direct_gap_eV": 4.88, "least_direct_gap_at": "zone-boundary point k = (1, 0, −0.5)", "band_gap_with_spin_orbit_eV": 4.81}, "measured": ["Measured: band gap 3.54 eV (optical absorption edge)."], "ground_state": {"method": "r²SCAN", "program": "dft", "energy_above_hull_meV_per_atom": 0, "band_gap_eV": 3.57, "magnetic_order": "none"}, "notes_on_the_results": {"notes": ["Spin–orbit coupling doesn't change the gap in r²SCAN on this structure, and so is taken not to change HSE06's."], "on_the_method": {"known_error": "In our tests on 35 oxides of early transition metals to which it gave over 4 eV, HSE06's gap was always wider than the measured one, mostly an edge of absorption, by 1.0 eV on average."}}, "run_times": {"this_property": ["HSE06 single point with band energies (30 atoms, 15 k-points, bands at 8 k-points): 39 s on 16 vCPUs (AMD EPYC).", "r²SCAN+SOC single point with band energies (30 atoms, 36 k-points, with a search for the band edges over many further k-points): 35 s on 16 vCPUs (AMD EPYC).", "Together these used 20 vCPU-minutes.", "Of these, the runs added for a study of the band edges with spin–orbit coupling (methods run: r²SCAN+SOC) used 9.3 vCPU-minutes.", "A calculation may also rest on runs that weren't added for it."]}}